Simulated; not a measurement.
{"material": "ScNi₂ on Ga₂AsP(001)", "family": "metallic compounds on III–V and II–VI semiconductors", "design": {"semiconductor": "Ga2AsP", "face": "(001)", "contact": "ScNi2"}, "name": "ScNi₂ on Ga₂AsP(001)", "semiconductor": "Ga2AsP", "semiconductor_face": "(001)", "contact": "ScNi2", "contact_structure": "relaxed from COD 1522484", "contact_space_group": "Fd-3m", "spin": "none, so any magnetic order is left out", "terminating_element": null, "segregated_element": null, "method": "Periodic cells of alternating semiconductor and contact, each with two interfaces and its own orientation of the contact, which takes the strain. The learned potential PET-MAD chose each cell's endings and arrangement. Our DFT code then relaxed all but the semiconductor's middle in r²SCAN (PAW, 480 eV). A barrier joins r²SCAN's Fermi level to the bulk's HSE06 band edges through the electrostatic potential in that middle, with spin–orbit coupling in the valence edge. It and the interface energy are means of the cell's two interfaces. The interface energy is against the bulk semiconductor and the strained contact, whose strain energy is the learned potential's, at the chemical potentials given, which are in the middle of any range that is left free, and against the pure element for any added atoms. That with no reservoir has each cell at the potentials that favour it least, of those that the two crystals allow with the difference between the two mixed elements held as given. A relaxation has settled once its forces are under 0.12 eV/Å and the next step promises under 0.03 eV, or once they are under 0.35 eV/Å and two steps have gained under 0.03 eV.", "check_against_measurements": {"summary": "This method failed its comparison with measurements on such contacts. Against 47 published barriers of cleanly laid contacts on III–V crystals, nearly all pure metals and two on an antimony-covered face, it was 0.30 eV off (root mean square), and 0.19 eV too low on average. The difference between two contacts on one crystal was 0.22 eV off, which is worse than the 0.17 eV of predicting none, though the difference between two semiconductors under one metal did beat that. These compounds, the ordered alloys and interface energies are unchecked. So these values are this method's, and aren't known to be a real contact's.", "properties": {}}, "notes": ["arsenic's chemical potential is against its layers as r²SCAN relaxed them, which lie much further apart than in grey arsenic", "every interface is clean and at 0 K; the search lets the outer 3 to 4 Å of each crystal mix, which for a reactive metal can take up most or all of the contact, as that may be only 11 Å thick", "the search is short and can miss the lowest arrangement, and the barriers have no image lowering or band bending", "the k-mesh is shifted to leave out the zone's centre, so states at a band's very edge aren't sampled; a negative barrier means that the Fermi level lies in the band, and its size is rough", "VASP supplied the band edges' small steps from the k-mesh to the true extrema, and the spin–orbit shift", "the two mixed elements' chemical potentials differ as the energies of formation of GaAs and GaP do, or as nearly as the contact allows", "Ga₂AsP is an ordered crystal, which stands for the alloy with equal parts"], "caution": "Some of these results are doubtful; see the notes after them.", "electron_barrier_eV": 0.86, "hole_barrier_eV": 0.95, "hse06_band_gap_eV": 1.81, "interface_energy_J_per_m2": -0.19, "interface_energy_with_no_reservoir_J_per_m2": 0.52, "values_are": "means over the cells", "cells_without_a_result": 0, "barrier_standard_error_eV": 0.15, "barrier_standard_error_is": "from the difference between a cell's two interfaces", "chemical_potentials_against_the_elements_eV": {"Ga": -0.44, "As": -0.44, "P": -0.59, "Sc": -0.75, "Ni": -0.38}, "cells": [{"contact_face": "(110)", "contact_strains_percent": [-0.6, -6.3], "area_angstrom2": 92.7, "formula": "As30Ga54Ni61P33Sc36", "electron_barrier_eV": 0.86, "hole_barrier_eV": 0.95, "interface_energy_J_per_m2": -0.19, "rough_electron_barriers_at_the_semiconductors_upper_and_lower_faces_from_the_field_in_its_middle_eV": [1.01, 0.7], "k_mesh": [4, 2, 1], "largest_force_eV_per_angstrom": 0.074, "relaxation_settled": true, "thickest_mixed_layer_angstrom": 3.0, "contact_atoms": 97, "contact_atoms_over_3.6_angstrom_from_the_semiconductors": 48, "structure_from_the_learned_potential": {"lattice_angstrom": [[0.0, 7.861, 0.0], [-11.791, 0.0, 0.0], [-1.075, 0.683, 40.711]], "species": ["Ni", "Sc", "Sc", "Ni", "Ni", "Ni", "Sc", "Sc", "Ni", "Sc", "Sc", "Ni", "Ni", "Ni", "Ni", "Ni", "Ni", "Ni", "Ga", "P", "P", "Sc", "Ni", "Ni", "Sc", "Ni", "Sc", "Ni", "Ni", "P", "P", "P", "P", "P", "Sc", "Sc", "Sc", "Sc", "Ga", "Ga", "Ga", "Ga", "Ga", "As", "As", "As", "As", "As", "As", "Ga", "Ga", "Ga", "Ga", "Ga", "Ga", "P", "P", "P", "P", "P", "P", "Ga", "Ga", "Ga", "Ga", "Ga", "Ga", "As", "As", "As", "As", "As", "As", "Ga", "Ga", "Ga", "Ga", "Ga", "Ga", "P", "P", "P", "P", "P", "P", "Ga", "Ga", "Ga", "Ga", "Ga", "Ga", "As", "As", "As", "As", "As", "As", "Ga", "Ga", "Ga", "Ga", "Ga", "Ga", "P", "P", "P", "P", "P", "P", "Ga", "Ga", "Ga", "Ga", "Ga", "Ga", "As", "As", "As", "As", "As", "As", "Ga", "Ga", "Ga", "Ga", "Ga", "Ga", "P", "P", "P", "P", "P", "P", "Ga", "Ga", "Ga", "Ga", "Ga", "Ga", "As", "As", "As", "As", "Sc", "Sc", "Ni", "Sc", "Sc", "Ni", "Sc", "As", "As", "P", "P", "Ni", "Ni", "Ni", "Ni", "Ni", "Ni", "Sc", "Ni", "Sc", "Sc", "Ni", "Sc", "Sc", "Ni", "Ni", "Ni", "Ni", "Sc", "Ni", "Ni", "Ni", "Ni", "Ni", "Ni", "Sc", "Sc", "Sc", "Sc", "Sc", "Sc", "Ni", "Ni", "Ni", "Ni", "Ni", "Ni", "Ni", "Ni", "Ni", "Ni", "Ni", "Ni", "Sc", "Sc", "Sc", "Sc", "Sc", "Sc", "Ni", "Ni", "Ni", "Ni", "Ni", "Ni", "Ni", "Ni", "Ni", "Ni", "Ni", "Ni"], "cartesian_positions_angstrom": [[-0.695, 5.063, -16.75], [-4.119, 7.771, -16.704], [-0.21, 2.46, -16.674], [-6.658, 1.213, -16.661], [-2.704, 3.812, -16.653], [-8.574, 7.715, -16.631], [-1.1, 7.52, -16.64], [-9.092, 2.437, -16.597], [-10.464, 6.319, -16.615], [-8.063, 5.121, -16.598], [-5.095, 5.097, -16.574], [-4.619, 2.428, -16.491], [-6.64, 7.093, -15.427], [-6.646, 3.213, -15.414], [-2.756, 5.867, -15.426], [-2.43, 1.865, -15.33], [-10.497, 0.424, -15.336], [-10.661, 4.386, -15.276], [-1.26, 4.069, -14.596], [-4.362, 1.201, -14.489], [-0.645, 0.93, -14.454], [-7.963, 1.236, -14.162], [-6.55, 5.186, -14.096], [-8.629, 3.751, -14.057], [-9.13, 6.276, -14.064], [-4.641, 6.842, -14.034], [-4.111, 3.73, -14.032], [-10.688, 2.357, -13.922], [-2.516, 0.147, -13.536], [-2.83, 5.846, -13.206], [-6.639, 7.19, -13.031], [-6.666, 3.32, -12.963], [-10.218, 0.426, -12.804], [-10.5, 4.208, -12.741], [-0.314, 6.435, -12.664], [-0.886, 2.087, -12.223], [-5.17, 1.376, -12.093], [-5.559, 5.328, -11.618], [-8.451, 3.835, -11.364], [-3.024, 3.841, -11.374], [-8.338, 7.837, -11.277], [-2.704, 7.813, -11.143], [-0.453, 4.167, -10.607], [-7.902, 5.824, -9.912], [-7.946, 1.941, -9.846], [-3.703, 5.87, -9.815], [-11.777, 6.335, -9.766], [-3.874, 1.902, -9.775], [-11.802, 1.921, -9.705], [-5.9, 1.937, -8.366], [-9.838, 5.875, -8.324], [-5.839, 5.886, -8.37], [-9.837, 1.937, -8.285], [-1.94, 1.971, -8.247], [-1.852, 5.938, -8.217], [-9.809, 7.836, -6.957], [-9.823, 3.919, -6.976], [-5.909, 7.841, -7.009], [-5.896, 3.918, -7.017], [-1.976, 7.884, -6.91], [-1.964, 3.946, -6.94], [-7.861, 7.862, -5.61], [-7.861, 3.931, -5.61], [-3.93, 7.862, -5.61], [-3.93, 3.931, -5.61], [0.0, 0.0, -5.61], [0.0, 3.931, -5.61], [-7.861, 1.965, -4.171], [-7.861, 5.896, -4.171], [-3.93, 1.965, -4.171], [-3.93, 5.896, -4.171], [-11.791, 1.965, -4.171], [-11.791, 5.896, -4.171], [-9.826, 1.965, -2.731], [-9.826, 5.896, -2.731], [-5.896, 1.965, -2.731], [-5.896, 5.896, -2.731], [-1.965, 1.965, -2.731], [-1.965, 5.896, -2.731], [-9.826, 7.862, -1.39], [-9.826, 3.931, -1.39], [-5.896, 7.862, -1.39], [-5.896, 3.931, -1.39], [-1.965, 7.862, -1.39], [-1.965, 3.931, -1.39], [-7.861, 7.862, -0.048], [-7.861, 3.931, -0.048], [-3.93, 7.862, -0.048], [-3.93, 3.931, -0.048], [0.0, 0.0, -0.048], [0.0, 3.931, -0.048], [-7.861, 1.965, 1.39], [-7.861, 5.896, 1.39], [-3.93, 1.965, 1.39], [-3.93, 5.896, 1.39], [-11.791, 1.965, 1.39], [-11.791, 5.896, 1.39], [-9.826, 1.965, 2.83], [-9.826, 5.896, 2.83], [-5.896, 1.965, 2.83], [-5.896, 5.896, 2.83], [-1.965, 1.965, 2.83], [-1.965, 5.896, 2.83], [-9.826, 7.862, 4.172], [-9.826, 3.931, 4.172], [-5.896, 7.862, 4.172], [-5.896, 3.931, 4.172], [-1.965, 7.862, 4.172], [-1.965, 3.931, 4.172], [-7.861, 7.862, 5.513], [-7.861, 3.931, 5.513], [-3.93, 7.862, 5.513], [-3.93, 3.931, 5.513], [0.0, 0.0, 5.513], [0.0, 3.931, 5.513], [-7.895, 1.962, 6.96], [-7.872, 5.897, 6.957], [-3.957, 1.969, 6.972], [-3.925, 5.891, 6.955], [-11.755, 1.965, 6.955], [-11.778, 5.898, 6.938], [-1.941, 1.969, 8.331], [-1.938, 5.895, 8.355], [-5.899, 5.91, 8.377], [-5.957, 2.002, 8.405], [-9.838, 5.895, 8.402], [-9.819, 1.941, 8.461], [-1.93, 0.011, 9.687], [-1.925, 3.915, 9.7], [-5.93, 0.022, 9.717], [-9.789, 3.943, 9.781], [-6.012, 3.968, 9.765], [-9.813, 7.817, 9.824], [-3.949, 4.003, 10.879], [-3.909, 0.113, 10.949], [-7.783, 7.179, 11.087], [-11.763, 3.892, 11.058], [-0.038, 7.784, 11.093], [-7.937, 4.591, 11.272], [-3.896, 5.968, 12.353], [-3.808, 2.073, 12.461], [-11.23, 1.839, 12.696], [-11.637, 5.657, 12.876], [-5.865, 3.808, 13.166], [-9.477, 7.735, 13.324], [-0.711, 7.802, 13.467], [-9.561, 3.886, 13.744], [-5.366, 7.796, 13.885], [-1.999, 5.737, 13.856], [-1.426, 2.968, 13.96], [-7.589, 1.821, 13.998], [-7.543, 5.801, 14.224], [-3.674, 4.466, 14.523], [-2.535, 0.426, 14.696], [-3.797, 2.312, 14.918], [-11.662, 5.19, 15.223], [-11.404, 1.058, 15.295], [-7.654, 7.805, 15.428], [-7.588, 3.737, 15.44], [-3.62, 6.433, 15.499], [-9.187, 1.867, 16.411], [-1.758, 1.774, 16.426], [-10.014, 6.934, 16.475], [-6.147, 1.805, 16.487], [-11.62, 3.145, 16.423], [-5.282, 4.599, 16.538], [-1.164, 7.075, 16.528], [-9.645, 4.403, 16.552], [-7.669, 5.767, 16.651], [-3.794, 0.57, 16.612], [-5.706, 7.105, 16.688], [-2.207, 4.343, 16.655], [-3.732, 6.46, 17.908], [-11.573, 1.19, 17.757], [-7.682, 3.791, 17.87], [-3.722, 2.517, 17.8], [-11.587, 5.085, 17.767], [-7.683, 7.758, 17.871], [-5.21, 0.571, 19.059], [-1.226, 3.138, 19.074], [-9.138, 5.8, 19.088], [-6.2, 5.74, 19.128], [-2.258, 0.496, 19.008], [-10.08, 3.093, 19.027], [-5.687, 3.159, 19.056], [-1.745, 5.752, 19.08], [-9.638, 0.538, 19.061], [-3.723, 4.465, 19.068], [-11.571, 7.062, 19.027], [-7.658, 1.844, 19.104], [-3.72, 2.504, 20.301], [-11.554, 5.085, 20.304], [-7.693, 7.747, 20.347], [-3.718, 6.422, 20.344], [-11.603, 1.165, 20.294], [-7.639, 3.815, 20.355], [-5.198, 4.488, 21.64], [-1.266, 7.097, 21.502], [-9.135, 1.878, 21.595], [-6.193, 1.827, 21.541], [-2.255, 4.426, 21.549], [-10.116, 7.038, 21.59], [-5.71, 7.098, 21.555], [-1.769, 1.828, 21.566], [-9.604, 4.445, 21.599], [-3.736, 0.546, 21.552], [-11.57, 3.116, 21.571], [-7.666, 5.79, 21.594], [-3.756, 6.444, 22.797], [-11.606, 1.128, 22.823], [-7.598, 3.839, 22.842], [-3.72, 2.51, 22.821], [-11.578, 5.08, 22.827], [-7.658, 7.764, 22.836]]}, "structure_relaxed_in_r2scan": {"lattice_angstrom": [[0.0, 7.861, 0.0], [-11.791, 0.0, 0.0], [-1.1, 0.676, 40.733]], "species": ["Ni", "Sc", "Sc", "Ni", "Ni", "Ni", "Sc", "Sc", "Ni", "Sc", "Sc", "Ni", "Ni", "Ni", "Ni", "Ni", "Ni", "Ni", "Ga", "P", "P", "Sc", "Ni", "Ni", "Sc", "Ni", "Sc", "Ni", "Ni", "P", "P", "P", "P", "P", "Sc", "Sc", "Sc", "Sc", "Ga", "Ga", "Ga", "Ga", "Ga", "As", "As", "As", "As", "As", "As", "Ga", "Ga", "Ga", "Ga", "Ga", "Ga", "P", "P", "P", "P", "P", "P", "Ga", "Ga", "Ga", "Ga", "Ga", "Ga", "As", "As", "As", "As", "As", "As", "Ga", "Ga", "Ga", "Ga", "Ga", "Ga", "P", "P", "P", "P", "P", "P", "Ga", "Ga", "Ga", "Ga", "Ga", "Ga", "As", "As", "As", "As", "As", "As", "Ga", "Ga", "Ga", "Ga", "Ga", "Ga", "P", "P", "P", "P", "P", "P", "Ga", "Ga", "Ga", "Ga", "Ga", "Ga", "As", "As", "As", "As", "As", "As", "Ga", "Ga", "Ga", "Ga", "Ga", "Ga", "P", "P", "P", "P", "P", "P", "Ga", "Ga", "Ga", "Ga", "Ga", "Ga", "As", "As", "As", "As", "Sc", "Sc", "Ni", "Sc", "Sc", "Ni", "Sc", "As", "As", "P", "P", "Ni", "Ni", "Ni", "Ni", "Ni", "Ni", "Sc", "Ni", "Sc", "Sc", "Ni", "Sc", "Sc", "Ni", "Ni", "Ni", "Ni", "Sc", "Ni", "Ni", "Ni", "Ni", "Ni", "Ni", "Sc", "Sc", "Sc", "Sc", "Sc", "Sc", "Ni", "Ni", "Ni", "Ni", "Ni", "Ni", "Ni", "Ni", "Ni", "Ni", "Ni", "Ni", "Sc", "Sc", "Sc", "Sc", "Sc", "Sc", "Ni", "Ni", "Ni", "Ni", "Ni", "Ni", "Ni", "Ni", "Ni", "Ni", "Ni", "Ni"], "cartesian_positions_angstrom": [[-0.663, 5.07, -16.753], [-4.101, 7.825, -16.701], [-0.177, 2.477, -16.668], [-6.647, 1.241, -16.64], [-2.696, 3.863, -16.669], [-8.54, 7.724, -16.638], [-1.063, 7.537, -16.644], [-9.072, 2.456, -16.608], [-10.432, 6.321, -16.639], [-8.043, 5.137, -16.613], [-5.064, 5.148, -16.606], [-4.606, 2.47, -16.465], [-6.617, 7.087, -15.437], [-6.648, 3.26, -15.428], [-2.763, 5.929, -15.411], [-2.39, 1.93, -15.342], [-10.46, 0.419, -15.335], [-10.614, 4.376, -15.29], [-1.262, 4.121, -14.621], [-4.3, 1.205, -14.475], [-0.611, 0.948, -14.477], [-7.943, 1.262, -14.177], [-6.526, 5.198, -14.094], [-8.603, 3.784, -13.99], [-9.135, 6.281, -14.105], [-4.628, 6.876, -13.993], [-4.094, 3.751, -14.096], [-10.603, 2.34, -13.964], [-2.472, 0.132, -13.634], [-2.795, 5.846, -13.208], [-6.644, 7.197, -13.064], [-6.627, 3.322, -12.979], [-10.229, 0.429, -12.804], [-10.577, 4.226, -12.841], [-0.301, 6.418, -12.588], [-0.858, 2.08, -12.283], [-5.117, 1.418, -12.09], [-5.517, 5.34, -11.668], [-8.474, 3.836, -11.412], [-3.025, 3.824, -11.345], [-8.31, 7.814, -11.302], [-2.697, 7.803, -11.202], [-0.437, 4.144, -10.564], [-7.888, 5.807, -9.913], [-7.946, 1.941, -9.863], [-3.697, 5.88, -9.811], [-11.764, 6.338, -9.749], [-3.911, 1.91, -9.73], [-11.798, 1.888, -9.713], [-5.92, 1.96, -8.352], [-9.829, 5.863, -8.318], [-5.827, 5.899, -8.379], [-9.834, 1.925, -8.295], [-1.944, 1.973, -8.264], [-1.846, 5.938, -8.212], [-9.808, 7.831, -6.951], [-9.82, 3.908, -6.968], [-5.914, 7.853, -6.999], [-5.903, 3.936, -7.001], [-1.973, 7.89, -6.905], [-1.964, 3.943, -6.935], [-7.861, 7.862, -5.61], [-7.861, 3.931, -5.61], [-3.93, 7.862, -5.61], [-3.93, 3.931, -5.61], [0.0, 0.0, -5.61], [0.0, 3.931, -5.61], [-7.861, 1.965, -4.171], [-7.861, 5.896, -4.171], [-3.93, 1.965, -4.171], [-3.93, 5.896, -4.171], [-11.791, 1.965, -4.171], [-11.791, 5.896, -4.171], [-9.826, 1.965, -2.731], [-9.826, 5.896, -2.731], [-5.896, 1.965, -2.731], [-5.896, 5.896, -2.731], [-1.965, 1.965, -2.731], [-1.965, 5.896, -2.731], [-9.826, 7.862, -1.39], [-9.826, 3.931, -1.39], [-5.896, 7.862, -1.39], [-5.896, 3.931, -1.39], [-1.965, 7.862, -1.39], [-1.965, 3.931, -1.39], [-7.861, 7.862, -0.048], [-7.861, 3.931, -0.048], [-3.93, 7.862, -0.048], [-3.93, 3.931, -0.048], [0.0, 0.0, -0.048], [0.0, 3.931, -0.048], [-7.861, 1.965, 1.39], [-7.861, 5.896, 1.39], [-3.93, 1.965, 1.39], [-3.93, 5.896, 1.39], [-11.791, 1.965, 1.39], [-11.791, 5.896, 1.39], [-9.826, 1.965, 2.83], [-9.826, 5.896, 2.83], [-5.896, 1.965, 2.83], [-5.896, 5.896, 2.83], [-1.965, 1.965, 2.83], [-1.965, 5.896, 2.83], [-9.826, 7.862, 4.172], [-9.826, 3.931, 4.172], [-5.896, 7.862, 4.172], [-5.896, 3.931, 4.172], [-1.965, 7.862, 4.172], [-1.965, 3.931, 4.172], [-7.861, 7.862, 5.513], [-7.861, 3.931, 5.513], [-3.93, 7.862, 5.513], [-3.93, 3.931, 5.513], [0.0, 0.0, 5.513], [0.0, 3.931, 5.513], [-7.9, 1.956, 6.951], [-7.873, 5.898, 6.96], [-3.955, 1.965, 6.96], [-3.92, 5.893, 6.946], [-11.742, 1.962, 6.947], [-11.776, 5.901, 6.937], [-1.933, 1.981, 8.323], [-1.94, 5.917, 8.365], [-5.886, 5.901, 8.383], [-5.955, 1.962, 8.392], [-9.845, 5.881, 8.425], [-9.819, 1.909, 8.482], [-1.944, 0.041, 9.691], [-1.92, 3.931, 9.688], [-5.934, 0.006, 9.726], [-9.806, 3.91, 9.762], [-5.987, 3.924, 9.717], [-9.826, 7.797, 9.861], [-3.94, 3.988, 10.866], [-3.921, 0.129, 10.961], [-7.758, 7.059, 11.073], [-11.767, 3.894, 11.076], [-0.067, 7.804, 11.126], [-7.917, 4.5, 11.162], [-3.939, 5.962, 12.315], [-3.769, 2.103, 12.495], [-11.222, 1.872, 12.722], [-11.672, 5.643, 12.912], [-5.865, 3.843, 13.172], [-9.442, 7.793, 13.292], [-0.667, 7.797, 13.493], [-9.511, 3.925, 13.731], [-5.296, 7.81, 13.96], [-2.047, 5.72, 13.828], [-1.423, 2.988, 13.972], [-7.572, 1.834, 14.017], [-7.585, 5.871, 14.216], [-3.72, 4.52, 14.516], [-2.535, 0.442, 14.719], [-3.76, 2.405, 15.026], [-11.694, 5.199, 15.232], [-11.392, 1.067, 15.312], [-7.658, 7.843, 15.457], [-7.573, 3.772, 15.418], [-3.594, 6.422, 15.553], [-9.184, 1.892, 16.438], [-1.75, 1.8, 16.451], [-9.978, 6.942, 16.472], [-6.129, 1.843, 16.525], [-11.612, 3.167, 16.456], [-5.305, 4.645, 16.551], [-1.148, 7.081, 16.543], [-9.648, 4.426, 16.536], [-7.658, 5.79, 16.669], [-3.794, 0.586, 16.613], [-5.697, 7.144, 16.729], [-2.236, 4.359, 16.671], [-3.727, 6.49, 17.938], [-11.574, 1.213, 17.774], [-7.683, 3.807, 17.861], [-3.722, 2.52, 17.83], [-11.58, 5.1, 17.779], [-7.671, 7.77, 17.897], [-5.212, 0.596, 19.087], [-1.236, 3.157, 19.105], [-9.135, 5.817, 19.093], [-6.2, 5.758, 19.157], [-2.259, 0.522, 19.012], [-10.082, 3.114, 19.043], [-5.688, 3.183, 19.068], [-1.742, 5.766, 19.092], [-9.64, 0.544, 19.074], [-3.727, 4.488, 19.092], [-11.579, 7.079, 19.037], [-7.671, 1.864, 19.105], [-3.716, 2.528, 20.323], [-11.551, 5.094, 20.317], [-7.68, 7.772, 20.366], [-3.726, 6.444, 20.361], [-11.605, 1.178, 20.314], [-7.656, 3.83, 20.362], [-5.201, 4.502, 21.649], [-1.277, 7.116, 21.495], [-9.132, 1.892, 21.614], [-6.199, 1.855, 21.55], [-2.251, 4.458, 21.571], [-10.11, 7.057, 21.6], [-5.701, 7.116, 21.591], [-1.766, 1.844, 21.594], [-9.604, 4.464, 21.615], [-3.742, 0.573, 21.575], [-11.565, 3.124, 21.584], [-7.664, 5.807, 21.612], [-3.733, 6.465, 22.814], [-11.588, 1.126, 22.837], [-7.6, 3.853, 22.87], [-3.72, 2.539, 22.844], [-11.592, 5.094, 22.824], [-7.657, 7.79, 22.86]]}}], "notes_on_the_results": {"notes": ["in cell 1 the two interfaces together are rich in the semiconductor's anions, as the search could choose among a face's endings and add atoms; a real contact with fewer to draw on could have another barrier", "in its cell the two crystals have mixed, so the interface isn't abrupt: the barrier there is that of the mixed layer found, and not of the contact's own crystal and face, and the interface energy includes the heat of that reaction, as far as this thin cell and short search let it go", "the search could add or remove atoms at the chemical potentials given, as if from a reservoir, and the interface energy includes what that gained; had the two crystals been their only source, with pure elements left over or the alloy's proportions shifted, the same cells would give 0.52 J/m², or less if those elements reacted in turn", "along (001) this ordered alloy is a stack of pure planes, and the search tried only three of each face's four endings, so which parent compound's layer meets the contact, and a surplus of up to a plane, may come from that limit or from only a slight preference"]}, "run_times": ["structure search with the learned potential PET-MAD, 2 runs (204 to 214 atoms): 977 to 1,143 s each on 16 vCPUs (AMD EPYC).", "r²SCAN relaxation in our DFT code (214 atoms): 546 s on 60 vCPUs (AMD EPYC).", "r²SCAN single point in our DFT code (214 atoms): 556 s on 60 vCPUs (AMD EPYC)."]}